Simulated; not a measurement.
{"formula": "TeO2", "space_group": "P4_12_12", "property": "point defect", "of": {"defect": "S on O's site"}, "method": {"name": "HSE06 supercell at one k-point, with the atoms relaxed from where r²SCAN left them after a search in PBEsol, and corrected for its size, with r²SCAN's changes of energy in a larger supercell of 96 atoms", "program": "VASP 6.6.1, with our DFT code for the band gap and the permittivities, and pydefect 0.10.1 for the correction", "known_error": "This sort of defect wasn't checked systematically, but donors' levels deeper than 0.1 eV were 0.3 eV from measured ones on average, and anion vacancies' 0.5 eV; those tests had no larger supercell and no relaxation in the hybrid."}, "notes": ["Charges from +4 to −2 were calculated, in a supercell of 48 atoms whose images lie 9.7 Å apart. There, at one mean-value k-point, away from Γ, VASP relaxed 39 defect structures with PBEsol, and then, with r²SCAN, the best at each charge that the defect held. A relaxation stops, often at its first step in the second functional, once it is predicted to gain under 4 meV more in the first or 8 meV in the second, and that gain is counted. One that runs out of steps may have up to 50 meV left. The size correction (after Kumagai and Oba) uses a static permittivity of 20 to 24 by axis.", "No charge more positive than +4 was calculated, though it may reach one, so a level may be missing. An electron that might trap itself beside it wasn't sought. Only the nearest neighbours are listed, so longer bonds may be left out.", "The remaining notes are on the crystal's structure and ground state.", "The gap in r²SCAN is typically 20 to 30% too narrow, by our tests."], "caution": "Some of these results are doubtful; see the notes after them.", "values": {"host_band_gap_eV": 4.16, "stable_charges": [4, 0, -2], "further_charges_may_be_stable": true, "transition_levels": [{"charges": "+4/0", "above_valence_band_eV": 1.46, "below_conduction_band_eV": 2.7}, {"charges": "0/-2", "above_valence_band_eV": 3.29, "below_conduction_band_eV": 0.87}]}, "structure": {"cell": {"a": 4.845, "c": 7.704}, "sites": [["Te", "4a", 0.0299, 0.0299, 0], ["O", "8b", 0.1388, 0.262, 0.184]], "relaxed_in": "r²SCAN", "starting_structure": "a measured one from the Crystallography Open Database"}, "ground_state": {"method": "r²SCAN", "program": "our DFT code", "energy_above_hull_meV_per_atom": 0, "magnetic_order": "none"}, "notes_on_the_results": {"notes": ["VASP then relaxed the perfect cell and eight of the defect's structures in HSE06, on the same lattice. The perfect cell's atoms moved by up to 0.02 Å, which gained 0.11 eV, and the defect's structures were given the same moves beforehand. The valence-band top is the perfect cell's highest level, moved by r²SCAN's step from its k-point to the true top, and the gap of 4.2 eV is HSE06's by our DFT code. These values leave out spin–orbit coupling, which narrows the ground state's gap by 0.09 eV.", "With r²SCAN, VASP also relaxed the states that are stable or nearly so in a larger supercell, of 96 atoms whose images lie 12.4 Å apart, and corrected them likewise. That changed their energies by +0.40 eV at +4, +0.44 eV at +3, +0.28 eV at +2, +0.02 eV at +1, −0.03 eV at 0, −0.03 eV at −1 and +0.10 eV at −2. HSE06 wasn't run in that cell, and its energies at those charges are given the same changes.", "As the Fermi level rises through the gap, the defect's charge goes from +4 to 0, then −2. (+4/0) lies 1.46 eV above the valence-band top and 2.70 eV below the conduction-band bottom. It takes more than one electron at once (negative U), and there the charge +3 lies 0.82 eV higher, +2 lies 0.18 eV higher and +1 lies 0.85 eV higher. (0/−2) lies 3.29 eV above the valence-band top and 0.87 eV below the conduction-band bottom. It takes more than one electron at once (negative U), and there the charge −1 lies 0.65 eV higher.", "Counting from the valence-band top, the study from r²SCAN's energies, in the same gap, has (+4/0) unsettled at 1.38 eV; (0/−2) at 3.25 eV.", "At a charge of 0, it has 3 Te at 2.33 to 2.83 Å and 2 O at 2.76 to 2.80 Å, where O had 3 Te at 1.88 to 2.95 Å and 2 O at 2.71 Å, and lies 0.4 Å off the site. At a charge of −2, it has 3 Te at 2.35 to 2.86 Å and 1 O at 2.79 Å, where O had 3 Te at 1.88 to 2.95 Å and 1 O at 2.71 Å, and lies 0.4 Å off the site, and one O atom has moved 1.2 Å off its site. At a charge of +4, it has 2 O at 1.55 to 1.62 Å, where O had 2 Te at 1.88 to 2.11 Å, and lies 1.0 Å off the site, and one Te atom has moved 1.0 Å away from the defect's site.", "At a charge of +2 it can rearrange, but the best such structure that was found misses being stable by 0.18 eV where it comes nearest: it has 1 O at 1.65 Å, where O had 2 Te at 1.88 to 2.11 Å, and lies 0.9 Å off the site, and one Te atom has moved 0.8 Å away from the defect's site.", "The defect's own relaxation in HSE06 gained 0.07 eV at +4, 0.04 eV at +3, 0.03 eV at +2, 0.03 eV at +1, 0.01 eV at 0, 0.03 eV at −1 and 0.04 eV at −2.", "At a charge of +3 at least one starting structure didn't settle, or rearranged the whole cell, and is left out.", "HSE06 often makes so wide a gap too narrow, by a few tenths of an eV or, in the widest, by over 2 eV, so levels may lie further from one edge or both than is given, and one just inside the true gap may be missed.", "Another form of this crystal is 1 meV per atom lower, so this one may be unstable to a distortion that this supercell can't hold."]}, "run_times": {"this_property": ["Our DFT code, r²SCAN single point (12 atoms, 75 k-points): 4 s on 4 vCPUs (AMD EPYC).", "Our DFT code, HSE06 single point with band energies (12 atoms, 32 k-points, bands at 2 k-points): 31 s on 16 vCPUs (Intel Xeon).", "Our DFT code, r²SCAN single point with band energies (12 atoms, 108 k-points, bands at 4 k-points): 9 s on 4 vCPUs (Intel Xeon).", "Our DFT code, r²SCAN DFPT Γ-point phonons, permittivity and Born charges with their ground state (12 atoms, 75 k-points, 75-point k-mesh for the density and further k-points of its own for the field's response): 18 s on 16 vCPUs (AMD EPYC).", "pydefect, finite-size charge corrections, 59 runs: 2 to 4 s each on 4 vCPUs, summing to 2.1 min.", "Its runs, timed or not, include those on the perfect crystal, and the semilocal search for the defect's structures."]}}